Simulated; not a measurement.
{"material": "Au₃In on 6H-SiC(000-1)", "family": "contacts to silicon carbide", "design": {"semiconductor": "6H-SiC", "face": "(000-1)", "contact": "Au3In"}, "name": "Au₃In on 6H-SiC(000-1)", "semiconductor": "6H-SiC", "semiconductor_face": "(000-1)", "contact": "Au3In", "contact_structure": "relaxed from COD 1510500", "contact_space_group": "Pmmn", "spin": "none, so any magnetic order is left out", "terminating_element": null, "segregated_element": null, "method": "Periodic cells of alternating semiconductor and contact, each with two interfaces and its own orientation of the contact, which takes the strain. The learned potential PET-MAD chose each cell's endings and arrangement. Our DFT code then relaxed all but the semiconductor's middle in r²SCAN (PAW, 480 eV). A barrier joins r²SCAN's Fermi level to the bulk's HSE06 band edges through the electrostatic potential in that middle, with spin–orbit coupling in the valence edge. It is the named face's, and the interface energy is the mean of that face's and the opposite one's. The interface energy is against the bulk semiconductor and the strained contact, whose strain energy is the learned potential's, at the chemical potentials given, which are in the middle of any range that is left free, and against the pure element for any added atoms. That with no reservoir has each cell at the potentials that favour it least, of those that the two crystals allow. A relaxation has settled once its forces are under 0.12 eV/Å and the next step promises under 0.03 eV, or once they are under 0.35 eV/Å and two steps have gained under 0.03 eV.", "check_against_measurements": {"summary": "This method failed its comparison with measurements on such contacts. Against 8 published barriers of cleanly laid or reacted contacts on bare 6H-SiC, it was 0.39 eV off (root mean square), and 0.18 eV too high on average. Seven more, on oxygen-covered 3C-SiC, were 0.71 eV too low. Over all 15, the difference between two contacts was 0.51 eV off, which is worse than the 0.41 eV of predicting none, and had the right sign in only 12 of 23 pairs that differ by 0.2 eV or more. Most compounds, and interface energies, are unchecked. The calculated gaps are 0.11 to 0.14 eV under the measured ones in Hara's thesis (Kyoto University). So these values are this method's, and aren't known to be a real contact's.", "properties": {}}, "notes": ["on this polar face the barrier is rough, as the potential's slope in the semiconductor's middle is followed in a straight line to the face", "every interface is clean and at 0 K; the search lets the outer 3 to 4 Å of each crystal mix, which for a reactive metal can take up most or all of the contact, as that may be only 11 Å thick", "the search is short and can miss the lowest arrangement, and the barriers have no image lowering or band bending", "the k-mesh is shifted to leave out the zone's centre, so states at a band's very edge aren't sampled; a negative barrier means that the Fermi level lies in the band, and its size is rough", "VASP supplied the band edges' small steps from the k-mesh to the true extrema, and the spin–orbit shift", "the search could add or remove outer atoms, so the element that meets the contact needn't be the one that usually ends this face"], "caution": "Some of these results are doubtful; see the notes after them.", "electron_barrier_eV": 2.03, "hole_barrier_eV": 0.88, "hse06_band_gap_eV": 2.91, "interface_energy_J_per_m2": 1.39, "interface_energy_with_no_reservoir_J_per_m2": 1.51, "values_are": "means over the cells", "cells_without_a_result": 0, "barrier_standard_error_eV": 0.57, "barrier_standard_error_is": "from these cells' scatter", "chemical_potentials_against_the_elements_eV": {"Si": -0.36, "C": -0.36, "Au": -0.1, "In": -0.29}, "cells": [{"contact_face": "(100)", "contact_strains_percent": [3.3, 2.0], "area_angstrom2": 32.8, "formula": "C36Au18In6Si36", "electron_barrier_eV": 2.6, "hole_barrier_eV": 0.31, "interface_energy_J_per_m2": 1.43, "rough_electron_barrier_at_the_opposite_face_eV": 1.35, "k_mesh": [6, 4, 1], "largest_force_eV_per_angstrom": 0.054, "relaxation_settled": true, "thickest_mixed_layer_angstrom": 0.0, "contact_atoms": 24, "contact_atoms_over_3.6_angstrom_from_the_semiconductors": 16, "structure_from_the_learned_potential": {"lattice_angstrom": [[4.615, 2.664, 0.0], [-3.077, 5.329, 0.0], [-0.017, -1.8, 36.961]], "species": ["In", "Au", "Au", "Au", "In", "Au", "Au", "Au", "Si", "Si", "Si", "Si", "C", "C", "C", "C", "Si", "Si", "Si", "Si", "C", "C", "C", "C", "Si", "Si", "Si", "Si", "C", "C", "C", "C", "Si", "Si", "Si", "Si", "C", "C", "C", "C", "Si", "Si", "Si", "Si", "C", "C", "C", "C", "Si", "Si", "Si", "Si", "C", "C", "C", "C", "Si", "Si", "Si", "Si", "C", "C", "C", "C", "Si", "Si", "Si", "Si", "C", "C", "C", "C", "Si", "Si", "Si", "Si", "C", "C", "C", "C", "Au", "Au", "Au", "In", "In", "Au", "Au", "Au", "In", "Au", "Au", "Au", "In", "Au", "Au", "Au"], "cartesian_positions_angstrom": [[1.539, 2.676, -15.181], [0.049, 5.365, -15.216], [4.567, 2.691, -15.21], [3.078, 5.285, -15.209], [-1.518, 4.466, -12.983], [-0.042, 1.762, -12.834], [0.026, 7.109, -12.83], [1.548, 4.476, -12.832], [0.002, 1.779, -10.42], [3.078, 1.778, -10.417], [1.54, 4.442, -10.418], [-1.539, 4.442, -10.358], [3.078, 3.555, -9.768], [0.006, 3.553, -9.762], [1.54, 0.896, -9.762], [1.535, 6.216, -9.758], [3.078, 3.556, -7.878], [0.003, 3.553, -7.873], [1.536, 6.217, -7.871], [1.538, 0.893, -7.872], [4.615, 2.666, -7.251], [3.078, 5.331, -7.251], [1.541, 2.668, -7.249], [-0.002, 5.33, -7.25], [-1.538, 2.666, -5.353], [0.0, 5.33, -5.352], [0.001, 0.002, -5.353], [1.541, 2.666, -5.352], [1.538, 6.218, -4.721], [1.539, 0.889, -4.72], [3.078, 3.554, -4.72], [0.001, 3.553, -4.721], [1.538, 6.217, -2.831], [1.538, 0.888, -2.831], [3.077, 3.553, -2.831], [0.0, 3.553, -2.831], [0.0, 7.105, -2.204], [0.0, 1.776, -2.204], [1.538, 4.441, -2.204], [-1.538, 4.441, -2.204], [0.0, 7.105, -0.317], [0.0, 1.776, -0.317], [1.538, 4.441, -0.317], [-1.538, 4.441, -0.317], [-1.538, 2.664, 0.307], [0.0, 5.329, 0.307], [0.0, 0.0, 0.307], [1.538, 2.664, 0.307], [-1.538, 2.664, 2.2], [0.0, 5.329, 2.2], [0.0, 0.0, 2.2], [1.538, 2.664, 2.2], [0.0, 7.105, 2.831], [0.0, 1.776, 2.831], [1.538, 4.441, 2.831], [-1.538, 4.441, 2.831], [0.0, 7.102, 4.73], [-0.0, 1.774, 4.73], [1.538, 4.438, 4.73], [-1.538, 4.439, 4.73], [1.539, 6.214, 5.346], [1.539, 0.886, 5.348], [3.076, 3.55, 5.347], [-0.001, 3.55, 5.347], [1.539, 0.883, 7.257], [1.539, 6.212, 7.254], [3.076, 3.55, 7.254], [-0.002, 3.548, 7.255], [-0.001, -0.005, 7.852], [0.0, 5.324, 7.857], [1.538, 2.66, 7.857], [-1.539, 2.66, 7.858], [1.533, 7.985, 9.779], [1.538, 2.666, 9.786], [0.006, 5.32, 9.787], [-1.538, 2.659, 9.8], [1.538, 0.882, 10.328], [3.079, 3.545, 10.342], [1.539, 6.214, 10.343], [-0.001, 3.547, 10.347], [3.074, 3.521, 12.509], [1.514, 6.224, 12.509], [0.032, 3.567, 12.512], [1.518, 0.874, 12.536], [3.064, 5.317, 14.766], [0.03, 5.306, 14.811], [1.542, 2.688, 14.811], [1.512, 7.972, 14.817], [1.55, 0.893, 17.093], [3.065, 3.547, 17.136], [1.534, 6.194, 17.134], [-0.043, 3.521, 17.136], [3.044, 5.307, 19.472], [1.538, 2.652, 19.418], [-0.008, 5.322, 19.416], [-3.049, 5.336, 19.417]]}, "structure_relaxed_in_r2scan": {"lattice_angstrom": [[4.615, 2.664, 0.0], [-3.077, 5.329, 0.0], [-0.047, -1.814, 37.041]], "species": ["In", "Au", "Au", "Au", "In", "Au", "Au", "Au", "Si", "Si", "Si", "Si", "C", "C", "C", "C", "Si", "Si", "Si", "Si", "C", "C", "C", "C", "Si", "Si", "Si", "Si", "C", "C", "C", "C", "Si", "Si", "Si", "Si", "C", "C", "C", "C", "Si", "Si", "Si", "Si", "C", "C", "C", "C", "Si", "Si", "Si", "Si", "C", "C", "C", "C", "Si", "Si", "Si", "Si", "C", "C", "C", "C", "Si", "Si", "Si", "Si", "C", "C", "C", "C", "Si", "Si", "Si", "Si", "C", "C", "C", "C", "Au", "Au", "Au", "In", "In", "Au", "Au", "Au", "In", "Au", "Au", "Au", "In", "Au", "Au", "Au"], "cartesian_positions_angstrom": [[1.58, 2.694, -15.264], [-0.008, 5.329, -15.194], [4.614, 2.67, -15.225], [3.078, 5.334, -15.225], [-1.56, 4.434, -12.93], [-0.016, 1.77, -12.835], [0.006, 7.138, -12.828], [1.568, 4.434, -12.828], [0.001, 1.778, -10.414], [3.08, 1.779, -10.415], [1.541, 4.444, -10.415], [-1.54, 4.441, -10.337], [3.08, 3.556, -9.775], [0.008, 3.553, -9.768], [1.541, 0.897, -9.768], [1.533, 6.216, -9.761], [3.079, 3.555, -7.879], [0.004, 3.552, -7.871], [1.537, 6.217, -7.869], [1.54, 0.894, -7.871], [4.617, 2.668, -7.252], [3.08, 5.331, -7.251], [1.543, 2.668, -7.249], [0.001, 5.33, -7.25], [-1.537, 2.665, -5.352], [0.0, 5.33, -5.351], [0.001, 0.002, -5.352], [1.54, 2.666, -5.351], [1.538, 6.218, -4.725], [1.538, 0.889, -4.724], [3.077, 3.553, -4.724], [0.0, 3.553, -4.724], [1.538, 6.217, -2.831], [1.538, 0.888, -2.831], [3.077, 3.553, -2.831], [0.0, 3.553, -2.831], [0.0, 7.105, -2.204], [0.0, 1.776, -2.204], [1.538, 4.441, -2.204], [-1.538, 4.441, -2.204], [0.0, 7.105, -0.317], [0.0, 1.776, -0.317], [1.538, 4.441, -0.317], [-1.538, 4.441, -0.317], [-1.538, 2.664, 0.307], [0.0, 5.329, 0.307], [0.0, 0.0, 0.307], [1.538, 2.664, 0.307], [-1.538, 2.664, 2.2], [0.0, 5.329, 2.2], [0.0, 0.0, 2.2], [1.538, 2.664, 2.2], [0.0, 7.105, 2.831], [0.0, 1.776, 2.831], [1.538, 4.441, 2.831], [-1.538, 4.441, 2.831], [0.002, 7.106, 4.726], [0.001, 1.776, 4.726], [1.539, 4.441, 4.726], [-1.537, 4.442, 4.726], [1.541, 6.218, 5.346], [1.542, 0.89, 5.347], [3.079, 3.554, 5.346], [0.002, 3.553, 5.346], [1.542, 0.889, 7.245], [1.543, 6.216, 7.244], [3.079, 3.556, 7.244], [0.001, 3.552, 7.244], [0.003, 0.001, 7.853], [0.005, 5.328, 7.856], [1.541, 2.668, 7.856], [-1.534, 2.666, 7.862], [1.536, 7.99, 9.766], [1.543, 2.673, 9.768], [0.009, 5.326, 9.768], [-1.538, 2.664, 9.784], [1.541, 0.889, 10.311], [3.082, 3.55, 10.34], [1.539, 6.22, 10.339], [0.0, 3.551, 10.348], [3.064, 3.559, 12.503], [1.538, 6.2, 12.503], [0.038, 3.573, 12.514], [1.525, 0.878, 12.483], [3.042, 5.306, 14.809], [-0.011, 5.344, 14.798], [1.549, 2.642, 14.798], [1.543, 7.992, 14.799], [1.58, 0.908, 17.178], [3.036, 3.546, 17.136], [1.516, 6.177, 17.136], [-0.078, 3.503, 17.128], [3.009, 5.284, 19.444], [1.525, 2.653, 19.465], [-0.013, 5.315, 19.465], [-3.05, 5.338, 19.449]]}}, {"contact_face": "(010)", "contact_strains_percent": [3.3, -2.4], "area_angstrom2": 49.2, "formula": "C48Au32In11Si52", "electron_barrier_eV": 1.45, "hole_barrier_eV": 1.46, "interface_energy_J_per_m2": 1.35, "rough_electron_barrier_at_the_opposite_face_eV": 1.29, "k_mesh": [6, 4, 1], "largest_force_eV_per_angstrom": 0.053, "relaxation_settled": true, "thickest_mixed_layer_angstrom": 0.0, "contact_atoms": 43, "contact_atoms_over_3.6_angstrom_from_the_semiconductors": 30, "structure_from_the_learned_potential": {"lattice_angstrom": [[4.615, 2.664, 0.0], [-4.615, 7.993, 0.0], [-2.0, 0.726, 38.604]], "species": ["Au", "Au", "Au", "Au", "In", "In", "Au", "Au", "Au", "Au", "Si", "Si", "Si", "Si", "Si", "Si", "C", "C", "C", "C", "C", "C", "Si", "Si", "Si", "Si", "Si", "Si", "C", "C", "C", "C", "C", "C", "Si", "Si", "Si", "Si", "Si", "Si", "C", "C", "C", "C", "C", "C", "Si", "Si", "Si", "Si", "Si", "Si", "C", "C", "C", "C", "C", "C", "Si", "Si", "Si", "Si", "Si", "Si", "C", "C", "C", "C", "C", "C", "Si", "Si", "Si", "Si", "Si", "Si", "C", "C", "C", "C", "C", "C", "Si", "Si", "Si", "Si", "Si", "Si", "C", "C", "C", "C", "C", "C", "Si", "Si", "Si", "Si", "Si", "Si", "C", "C", "C", "C", "C", "C", "Si", "Si", "Si", "Si", "Au", "In", "Au", "Au", "Au", "Au", "Au", "In", "In", "Au", "Au", "Au", "Au", "In", "In", "Au", "Au", "Au", "Au", "Au", "Au", "In", "In", "Au", "Au", "Au", "Au", "Au", "Au", "In", "In", "Au", "Au"], "cartesian_positions_angstrom": [[0.697, 2.051, -15.348], [-1.668, 6.075, -15.115], [0.186, 9.897, -15.216], [2.605, 5.712, -15.151], [1.507, 4.358, -13.02], [-2.997, 7.168, -12.915], [-0.004, 7.089, -12.867], [-1.453, 9.781, -12.861], [-1.547, 4.458, -12.801], [0.001, 1.788, -12.785], [0.012, 7.109, -10.439], [3.069, 1.779, -10.432], [-1.528, 4.443, -10.413], [-0.009, 1.777, -10.406], [1.533, 4.436, -10.362], [-3.068, 7.113, -10.342], [-0.006, 8.882, -9.778], [1.54, 6.223, -9.773], [-1.521, 6.222, -9.764], [3.075, 3.546, -9.76], [1.539, 0.901, -9.756], [-0.004, 3.551, -9.749], [-0.003, 8.882, -7.877], [1.538, 6.22, -7.875], [-1.53, 6.22, -7.872], [1.54, 0.896, -7.867], [3.076, 3.55, -7.868], [-0.002, 3.552, -7.865], [-3.075, 5.333, -7.257], [0.002, 10.658, -7.252], [-1.538, 7.996, -7.25], [3.074, 5.329, -7.25], [0.003, 5.33, -7.247], [1.538, 2.667, -7.242], [-3.075, 5.33, -5.355], [-1.537, 7.994, -5.352], [-1.538, 2.666, -5.351], [0.002, 5.33, -5.35], [0.001, -0.0, -5.352], [1.539, 2.665, -5.348], [0.001, 8.881, -4.722], [1.539, 0.888, -4.721], [1.539, 6.219, -4.721], [-1.538, 6.218, -4.722], [3.078, 3.553, -4.721], [0.0, 3.553, -4.72], [0.0, 8.882, -2.831], [1.538, 0.888, -2.831], [1.538, 6.217, -2.831], [-1.538, 6.217, -2.831], [3.077, 3.553, -2.831], [0.0, 3.553, -2.831], [-1.538, 9.77, -2.204], [0.0, 1.776, -2.204], [0.0, 7.105, -2.204], [-3.077, 7.105, -2.204], [1.538, 4.441, -2.204], [-1.538, 4.441, -2.204], [-1.538, 9.77, -0.317], [0.0, 1.776, -0.317], [0.0, 7.105, -0.317], [-3.077, 7.105, -0.317], [1.538, 4.441, -0.317], [-1.538, 4.441, -0.317], [-3.077, 5.329, 0.307], [-1.538, 7.993, 0.307], [-1.538, 2.664, 0.307], [0.0, 5.329, 0.307], [0.0, 0.0, 0.307], [1.538, 2.664, 0.307], [-3.077, 5.329, 2.2], [-1.538, 7.993, 2.2], [-1.538, 2.664, 2.2], [0.0, 5.329, 2.2], [0.0, 0.0, 2.2], [1.538, 2.664, 2.2], [-1.538, 9.77, 2.831], [0.0, 1.776, 2.831], [0.0, 7.105, 2.831], [-3.077, 7.105, 2.831], [1.538, 4.441, 2.831], [-1.538, 4.441, 2.831], [-1.533, 9.76, 4.727], [0.002, 1.766, 4.712], [-0.003, 7.112, 4.727], [-3.077, 7.103, 4.73], [1.542, 4.441, 4.706], [-1.544, 4.445, 4.712], [0.009, 8.885, 5.397], [1.541, 0.882, 5.362], [1.529, 6.22, 5.336], [-1.539, 6.22, 5.36], [3.076, 3.539, 5.337], [0.002, 3.551, 5.302], [-0.017, 3.54, 7.165], [3.06, 3.558, 7.226], [1.538, 6.196, 7.226], [-1.525, 6.224, 7.255], [1.552, 0.892, 7.256], [0.012, 8.884, 7.322], [3.071, 5.322, 7.728], [1.515, 2.676, 7.835], [0.001, 5.299, 7.835], [-1.526, 7.998, 7.886], [-0.009, 0.03, 7.908], [-3.049, 5.301, 7.908], [1.104, 2.754, 9.692], [-0.136, 4.904, 9.692], [0.028, 0.556, 9.733], [-2.579, 5.075, 9.736], [2.973, 5.27, 9.947], [-1.446, 8.035, 10.134], [-3.654, 6.771, 11.219], [0.72, 6.453, 11.356], [2.876, 2.721, 11.355], [0.946, 4.093, 12.968], [-1.317, 8.119, 12.923], [0.566, 1.28, 12.931], [-1.682, 5.171, 12.934], [0.657, 6.593, 14.387], [2.968, 2.595, 14.39], [-3.57, 6.816, 14.402], [-1.316, 2.788, 14.477], [-1.263, 8.149, 15.903], [1.029, 4.143, 15.941], [0.676, 1.262, 15.988], [-1.637, 5.275, 15.989], [-3.611, 6.793, 17.461], [-1.305, 2.796, 17.478], [2.961, 2.58, 17.444], [0.647, 6.6, 17.441], [0.654, 1.24, 18.986], [-1.678, 5.272, 18.996], [-1.31, 8.12, 18.994], [0.993, 4.126, 18.964], [2.977, 2.586, 20.461], [0.616, 6.586, 20.49], [-3.645, 6.767, 20.489], [-1.329, 2.796, 20.397], [-1.317, 8.093, 22.17], [0.911, 4.097, 21.954], [0.666, 1.205, 22.002], [-1.787, 5.264, 22.081]]}, "structure_relaxed_in_r2scan": {"lattice_angstrom": [[4.615, 2.664, 0.0], [-4.615, 7.993, 0.0], [-2.011, 0.773, 38.535]], "species": ["Au", "Au", "Au", "Au", "In", "In", "Au", "Au", "Au", "Au", "Si", "Si", "Si", "Si", "Si", "Si", "C", "C", "C", "C", "C", "C", "Si", "Si", "Si", "Si", "Si", "Si", "C", "C", "C", "C", "C", "C", "Si", "Si", "Si", "Si", "Si", "Si", "C", "C", "C", "C", "C", "C", "Si", "Si", "Si", "Si", "Si", "Si", "C", "C", "C", "C", "C", "C", "Si", "Si", "Si", "Si", "Si", "Si", "C", "C", "C", "C", "C", "C", "Si", "Si", "Si", "Si", "Si", "Si", "C", "C", "C", "C", "C", "C", "Si", "Si", "Si", "Si", "Si", "Si", "C", "C", "C", "C", "C", "C", "Si", "Si", "Si", "Si", "Si", "Si", "C", "C", "C", "C", "C", "C", "Si", "Si", "Si", "Si", "Au", "In", "Au", "Au", "Au", "Au", "Au", "In", "In", "Au", "Au", "Au", "Au", "In", "In", "Au", "Au", "Au", "Au", "Au", "Au", "In", "In", "Au", "Au", "Au", "Au", "Au", "Au", "In", "In", "Au", "Au"], "cartesian_positions_angstrom": [[0.745, 2.04, -15.294], [-1.657, 6.041, -15.12], [0.229, 9.877, -15.218], [2.657, 5.725, -15.155], [1.448, 4.345, -13.036], [-2.952, 7.204, -12.926], [0.012, 7.098, -12.827], [-1.421, 9.782, -12.843], [-1.577, 4.428, -12.796], [-0.066, 1.784, -12.766], [0.008, 7.107, -10.411], [3.065, 1.784, -10.419], [-1.532, 4.445, -10.421], [-0.014, 1.779, -10.399], [1.529, 4.434, -10.355], [-3.069, 7.118, -10.354], [-0.006, 8.885, -9.784], [1.538, 6.22, -9.771], [-1.526, 6.223, -9.766], [3.069, 3.547, -9.758], [1.536, 0.904, -9.76], [-0.008, 3.552, -9.748], [-0.004, 8.883, -7.879], [1.536, 6.217, -7.875], [-1.532, 6.221, -7.875], [1.539, 0.897, -7.87], [3.071, 3.552, -7.867], [-0.002, 3.555, -7.866], [-3.076, 5.332, -7.257], [-0.0, 10.66, -7.252], [-1.538, 7.997, -7.248], [3.074, 5.33, -7.246], [-0.0, 5.332, -7.243], [1.535, 2.667, -7.238], [-3.077, 5.331, -5.356], [-1.538, 7.995, -5.353], [-1.54, 2.666, -5.351], [-0.0, 5.331, -5.351], [0.001, 0.0, -5.353], [1.538, 2.665, -5.348], [0.0, 8.882, -4.722], [1.538, 0.888, -4.72], [1.538, 6.22, -4.721], [-1.539, 6.219, -4.721], [3.077, 3.553, -4.72], [-0.001, 3.554, -4.719], [0.0, 8.882, -2.831], [1.538, 0.888, -2.831], [1.538, 6.217, -2.831], [-1.538, 6.217, -2.831], [3.077, 3.553, -2.831], [0.0, 3.553, -2.831], [-1.538, 9.77, -2.204], [0.0, 1.776, -2.204], [0.0, 7.105, -2.204], [-3.077, 7.105, -2.204], [1.538, 4.441, -2.204], [-1.538, 4.441, -2.204], [-1.538, 9.77, -0.317], [0.0, 1.776, -0.317], [0.0, 7.105, -0.317], [-3.077, 7.105, -0.317], [1.538, 4.441, -0.317], [-1.538, 4.441, -0.317], [-3.077, 5.329, 0.307], [-1.538, 7.993, 0.307], [-1.538, 2.664, 0.307], [0.0, 5.329, 0.307], [0.0, 0.0, 0.307], [1.538, 2.664, 0.307], [-3.077, 5.329, 2.2], [-1.538, 7.993, 2.2], [-1.538, 2.664, 2.2], [0.0, 5.329, 2.2], [0.0, 0.0, 2.2], [1.538, 2.664, 2.2], [-1.538, 9.77, 2.831], [0.0, 1.776, 2.831], [0.0, 7.105, 2.831], [-3.077, 7.105, 2.831], [1.538, 4.441, 2.831], [-1.538, 4.441, 2.831], [-1.531, 9.761, 4.732], [0.002, 1.768, 4.714], [-0.003, 7.115, 4.732], [-3.078, 7.104, 4.733], [1.544, 4.443, 4.708], [-1.543, 4.446, 4.714], [0.011, 8.887, 5.401], [1.541, 0.884, 5.36], [1.53, 6.223, 5.334], [-1.54, 6.22, 5.359], [3.078, 3.541, 5.334], [0.003, 3.554, 5.297], [-0.009, 3.546, 7.155], [3.064, 3.563, 7.226], [1.543, 6.199, 7.227], [-1.525, 6.222, 7.256], [1.55, 0.895, 7.258], [0.012, 8.887, 7.337], [3.08, 5.329, 7.724], [1.519, 2.681, 7.833], [0.006, 5.302, 7.832], [-1.529, 7.998, 7.887], [-0.011, 0.038, 7.919], [-3.046, 5.299, 7.919], [1.123, 2.763, 9.686], [-0.122, 4.921, 9.685], [0.034, 0.555, 9.75], [-2.574, 5.086, 9.751], [2.982, 5.275, 9.918], [-1.458, 8.026, 10.133], [-3.683, 6.759, 11.208], [0.771, 6.424, 11.378], [2.869, 2.773, 11.378], [0.959, 4.1, 13.033], [-1.315, 8.108, 12.906], [0.578, 1.301, 12.953], [-1.659, 5.163, 12.948], [0.646, 6.618, 14.412], [2.987, 2.568, 14.4], [-3.559, 6.822, 14.33], [-1.35, 2.767, 14.464], [-1.302, 8.121, 15.898], [0.997, 4.12, 15.963], [0.63, 1.237, 15.998], [-1.683, 5.24, 15.995], [-3.632, 6.765, 17.468], [-1.316, 2.784, 17.5], [2.943, 2.559, 17.395], [0.614, 6.573, 17.406], [0.644, 1.237, 18.964], [-1.686, 5.253, 18.986], [-1.332, 8.105, 18.957], [0.981, 4.108, 18.944], [2.975, 2.578, 20.397], [0.597, 6.587, 20.425], [-3.63, 6.774, 20.456], [-1.337, 2.795, 20.386], [-1.314, 8.116, 22.078], [0.942, 4.126, 21.893], [0.68, 1.242, 21.96], [-1.727, 5.296, 22.068]]}}], "notes_on_the_results": {"notes": ["at hole barriers under 0.48 eV the Fermi level is inside r²SCAN's own valence band, whose holes may hold the barrier up", "the search could add or remove atoms at the chemical potentials given, as if from a reservoir, and the interface energy includes what that gained; had the two crystals been their only source, with pure elements left over, the same cells would give 1.51 J/m², or less if those elements reacted in turn"]}, "run_times": ["structure search with the learned potential PET-MAD, 2 runs (96 to 143 atoms): 289 to 496 s each on 16 vCPUs (Intel Xeon).", "r²SCAN relaxation in our DFT code, 2 runs (96 to 143 atoms): 146 to 299 s each on 16 vCPUs (Intel Xeon).", "r²SCAN single point in our DFT code (96 atoms): 320 s on 16 vCPUs (Intel Xeon).", "r²SCAN single point in our DFT code (143 atoms): 282 s on 16 vCPUs (Intel Xeon)."]}